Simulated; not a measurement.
{"formula": "NaLa(SO4)2", "space_group": "P-1", "property": "electronic permittivity and Born charges", "method": {"name": "HSE06 perturbation theory, with the ions held, on the structure from r²SCAN", "program": "dft", "known_error": "In our tests of HSE06 on 19 crystals without moments, the electronic permittivity was typically 2% from the measured one, and at worst 35% too low."}, "notes": ["The indices and the reflectance, at normal incidence, hold well below the gap and above the vibrations, and the polarisability is by Clausius and Mossotti's relation. A single permittivity is a mean over directions, and the single index and the reflectance follow from the mean electronic permittivity. The principal indices are listed lowest first, and the birefringence is their spread.", "Tensors have x along a and y in the plane of a and b, and a Born tensor is that of the atom at its site's listed position, with a row for each direction of the field. An element's sites are numbered in the structure's order.", "The structure's stability wasn't tested in HSE06.", "The remaining notes are on the crystal's structure and ground state.", "The gap in r²SCAN is typically 20 to 30% too narrow, by our tests."], "caution": "The crystal's structure or ground state is in some doubt; see the notes after the results.", "values": {"electronic_permittivity": 2.71, "refractive_index": 1.65, "principal_refractive_indices": [1.61, 1.65, 1.678], "birefringence": 0.068, "reflectance_below_the_gap": 0.06, "electronic_polarisability_Å3_per_formula_unit": 13.1, "electronic_permittivity_tensor": [[2.81, 0.02, 0.03], [0.02, 2.69, -0.05], [0.03, -0.05, 2.63]], "born_charges_e": [{"site": "Na", "mean": 1.22, "tensor": [[1.26, -0.02, -0.07], [-0.04, 1.17, 0.06], [-0.01, 0.03, 1.23]]}, {"site": "La", "mean": 4.24, "tensor": [[4.45, 0.06, 0.27], [0.16, 4.23, -0.26], [-0.06, -0.1, 4.03]]}, {"site": "S1", "mean": 3.49, "tensor": [[4.53, 0.03, 0.06], [-0.28, 3.06, -0.18], [0.26, -0.28, 2.88]]}, {"site": "S2", "mean": 3.72, "tensor": [[3.27, 0.16, -0.03], [0.23, 3.91, -0.09], [0.44, -0.28, 3.99]]}, {"site": "O1", "mean": -1.49, "tensor": [[-2.03, -0.19, -0.44], [-0.07, -1.05, -0.19], [-0.38, -0.23, -1.4]]}, {"site": "O2", "mean": -1.48, "tensor": [[-2.14, 0.22, 0.35], [0.21, -0.94, -0.2], [0.24, -0.15, -1.35]]}, {"site": "O3", "mean": -1.51, "tensor": [[-2.09, -0.42, 0.19], [-0.33, -1.46, 0.3], [0.17, 0.34, -0.98]]}, {"site": "O4", "mean": -1.51, "tensor": [[-1.27, 0.27, 0.19], [0.35, -2.09, 0.03], [0.15, -0.03, -1.16]]}, {"site": "O5", "mean": -1.69, "tensor": [[-2.04, 0.52, -0.33], [0.51, -1.77, 0.6], [-0.28, 0.65, -1.26]]}, {"site": "O6", "mean": -1.62, "tensor": [[-1.33, -0.64, -0.14], [-0.72, -2.45, -0.36], [-0.22, -0.32, -1.08]]}, {"site": "O7", "mean": -1.63, "tensor": [[-1.43, 0.12, -0.63], [0.11, -1.02, 0.22], [-0.94, 0.25, -2.45]]}, {"site": "O8", "mean": -1.74, "tensor": [[-1.18, -0.11, 0.6], [-0.13, -1.6, 0.06], [0.63, 0.13, -2.45]]}]}, "structure": {"cell": {"a": 6.449, "b": 6.757, "c": 7.083, "alpha": 87.47, "beta": 88.37, "gamma": 77.68}, "sites": [["Na", "2i", 0.0812, 0.211, 0.1514], ["La", "2i", 0.3787, 0.2719, 0.6769], ["S", "2i", 0.1219, 0.7018, 0.3382], ["S", "2i", 0.3953, 0.8003, 0.8241], ["O", "2i", 0.013, 0.6224, 0.186], ["O", "2i", 0.0389, 0.2374, 0.5106], ["O", "2i", 0.2208, 0.8699, 0.2703], ["O", "2i", 0.2291, 0.9786, 0.8718], ["O", "2i", 0.3037, 0.542, 0.4087], ["O", "2i", 0.2965, 0.6273, 0.7967], ["O", "2i", 0.4398, 0.2515, 0.0313], ["O", "2i", 0.5019, 0.1365, 0.3548]], "relaxed_in": "r²SCAN", "starting_structure": "a calculated one from the Materials Project"}, "ground_state": {"method": "r²SCAN", "program": "dft", "energy_above_hull_meV_per_atom": 0, "magnetic_order": "none"}, "notes_on_the_results": {"notes": ["The remaining notes are on the crystal's structure and ground state.", "Learned potentials relaxed some other structures of this formula and put them higher, and DFT didn't calculate them, so one may still be lower."]}, "run_times": {"this_property": ["HSE06 single point (24 atoms, 8 k-points): 11 s on 16 vCPUs (AMD EPYC).", "HSE06 DFPT permittivity and Born charges with their ground state (24 atoms, 8 k-points, further k-points of its own for the field's response): 78 s on 16 vCPUs (AMD EPYC).", "Together these used 24 vCPU-minutes."]}}